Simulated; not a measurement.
{"formula": "AgCuZnSnSe4", "space_group": "I-4", "property": "infrared spectrum", "method": {"name": "r²SCAN+rVV10, from the harmonic vibrations at Γ and the Born charges, with the response to a field in r²SCAN", "program": "dft", "known_error": "In our tests of r²SCAN on 200 measured infrared and Raman lines of 41 crystals, half of the frequencies were within 1.6% and nine in ten within 7%, soft ones worst, but no intensity was compared with a measurement."}, "notes": ["By symmetry, the optical modes are 3A, seen in Raman spectra alone; and 6B + 6E, seen in both Raman and infrared spectra.", "The lines are at their harmonic, transverse frequencies. Stability away from Γ wasn't calculated. Intensities are areas, averaged over directions and for a mole of the formula as it's written. A relative one has the largest as 100, and is null where symmetry forbids the line. Brackets give the direction of the field that is absorbed. Only the main shares of the kinetic energy are given. A line with no motion named may still stretch bonds.", "The remaining notes are on the crystal's structure and ground state.", "The ground state's two gaps alone don't show whether spin–orbit coupling has inverted the bands.", "r²SCAN+rVV10 puts Cu's and Ag's filled d levels too high, so such a compound's gap is typically 0.6 to 1.1 eV too narrow, and can close."], "caution": "Some of these results are doubtful; see the notes after them.", "structure": {"cell": {"a": 5.806, "c": 11.521}, "sites": [["Ag", "2a", 0, 0, 0], ["Cu", "2c", 0, 0.5, 0.25], ["Zn", "2b", 0, 0, 0.5], ["Sn", "2d", 0, 0.5, 0.75], ["Se", "8g", 0.2257, 0.2497, 0.3726]], "relaxed_in": "r²SCAN+rVV10", "starting_structure": "a calculated one from the Open Quantum Materials Database"}, "values": {"infrared_active_lines": 12, "strongest_line_cm-1": null}, "ground_state": {"method": "r²SCAN+rVV10", "program": "dft", "energy_above_hull_meV_per_atom": 21, "magnetic_order": "none"}, "notes_on_the_results": {"notes": ["In r²SCAN+rVV10 the least direct gap is only 0.11 eV, which is too small for us to rely on the response to a field. The response to a field didn't converge with the k-points. The DFT code puts the error of ε∞ at 12. So the spectrum's numbers are only as calculated, and none but the number of lines counts as a value.", "The second strongest line, at 219 cm⁻¹, is 86% as strong as the strongest, so a small error could make them change places.", "The Born charges, as means over directions and each element's atoms, are 1.20 for Ag, 1.08 for Cu, 2.16 for Zn, 3.01 for Sn and −1.86 for Se.", "The highest longitudinal wave lies at 235 cm⁻¹.", "Spin–orbit coupling may invert the bands, and these values, which leave it out, could then be far off."]}, "run_times": {"this_property": ["r²SCAN+rVV10 finite-difference Γ-point phonons with their ground state (8 atoms, 200 k-points): 7.2 min on 16 vCPUs (Intel Xeon).", "r²SCAN DFPT permittivity and Born charges with their ground state (8 atoms, 200 k-points, 800-point k-mesh for the field's response in a reduced basis): 3.4 min on 16 vCPUs (AMD EPYC).", "r²SCAN DFPT permittivity and Born charges with their ground state (8 atoms, 800 k-points, 3,840-point k-mesh for the field's response in a reduced basis): 12 min on 32 vCPUs (AMD EPYC).", "Together these used 9.2 vCPU-hours."]}}